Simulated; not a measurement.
{"material": "amorphous Zn₀.₆La₀.₄O₁.₂ on Si", "family": "amorphous insulators on silicon, germanium and other cubic channels", "design": {"channel": "Si", "host": "Zn", "guest": "La", "share": 0.4, "nitrogen": 0}, "what": "one periodic stack of amorphous Zn₀.₆La₀.₄O₁.₂ and Si(001), with two interfaces", "formula": "La22Zn33O82Si88", "method": "A stack is periodic, with two abrupt interfaces on Si(001), and has no native oxide, interlayer, hydrogen or fixed charge. The insulator has just enough extra anions to take the electrons of the faces' cut bonds. The insulator was melted and quenched between the faces by the learned potential PET-MAD, with every mass set to 25 u, under restraints that keep the channel whole, its back bonds free of anions, the anions apart and the film unpolarised. Then r²SCAN relaxed it for up to about eight steps at one k-point, with the channel's inner planes held, and lined up the two sides by the potentials at their atoms. The insulator's edges are medians over 6 cells of the glass alone, which PET-MAD quenched and r²SCAN relaxed. They are from PBE0 with 1/ε∞ of exact exchange, in one snapshot of PET-MAD's zero-point and 300 K vibrations. The channel's edges are HSE06's at r²SCAN's lattice, with the valence edge raised as spin–orbit coupling raises r²SCAN's. The code is our DFT code, but for the channel's lattice and spin–orbit shift and the glass's ε∞, which are VASP's.", "check_against_measurements": {"summary": "This method failed its check, against internal photoemission from one group on 12 channels and photoemission from seven groups on silicon. Between channels, a change in the insulator's conduction edge over the channel's valence edge was 0.68 eV off (root mean square), where 0.5 was allowed and predicting no change gives 0.70. A change of insulator was 0.69 eV off for electrons, against 0.64, and 0.87 for holes, against 0.92. Without silica, both were about twice as far off as predicting no change. Against internal photoemission, the conduction edges of insulators other than silica lay 0.5 eV too low on silicon, on average, and 0.5 eV too high on germanium. Barriers for holes were 0.7 eV too high on average, and Al₂O₃'s and HfO₂'s on silicon 0.9 to 2.3 eV too high. Nine of the alloy channels weren't compared, SiGe among them. The channel's gap, which the barrier for electrons subtracts, is unchecked, as are the density, the permittivity and the bonds.", "properties": {}}, "caveats": ["The potential feels no long-range field, and it sets where the ions near the interface end up, and so the interface's dipole. Melting eight pairs again in r²SCAN moved their mean barriers by up to 0.7 eV, and the standard errors leave that out.", "A stack has a gap if r²SCAN gives it over 0.3 eV at its one k-point. The others are averaged in, and the mean is unsound if they are the majority.", "By our own rule, a cell is partly crystallised if its cations' strongest Bragg peak is over half a perfect crystal's. Glassy ones have 0.15 to 0.4 of it, and some lie between.", "The hybrid's gaps of these glasses can miss those of real films by about 2 eV either way. Silica's is 9.9 eV against a measured 8.9 (Afanas'ev and Stesmans, 2000)."], "this_stack": {"electron_barrier_ev": 0.904, "hole_barrier_ev": 2.285, "r2scan_gap_at_one_k_point_ev": 0.996}, "mean_of_all_stacks": {"electron_barrier_ev": 0.856, "hole_barrier_ev": 2.334, "percent_with_a_gap": 70.0}, "partly_crystallised": false, "strongest_bragg_peak_of_the_cations": 0.185, "mean_atom_of_the_channel_faces": {"bonds_to_insulator_anions": 2.0, "bonds_to_insulator_cations": 0.0, "bonds_along_the_face": 0.0, "share_with_under_four_bonds": 0.0}, "largest_force_left_ev_angstrom": 0.708, "quench_ps": 14.7, "structure_from_learned_potential": {"lattice_angstrom": [[10.88, 0.0, 0.0], [0.0, 10.88, 0.0], [0.0, 0.0, 32.326]], "sites_fractional": [["Si", 0.9822, 0.9816, 0.4239], ["Si", 0.2766, 0.2748, 0.4196], ["Si", 0.0269, 0.5302, 0.4177], ["Si", 0.245, 0.7232, 0.4254], ["Si", 0.5191, 0.0223, 0.425], ["Si", 0.7343, 0.2229, 0.4213], ["Si", 0.4809, 0.4841, 0.4258], ["Si", 0.7818, 0.7672, 0.4206], ["Si", 0.131, 0.3795, 0.3784], ["Si", 0.381, 0.1268, 0.3798], ["Si", 0.1355, 0.8763, 0.3844], ["Si", 0.3787, 0.6215, 0.3799], ["Si", 0.6305, 0.3794, 0.3837], ["Si", 0.8781, 0.1208, 0.3791], ["Si", 0.6263, 0.8748, 0.3827], ["Si", 0.8836, 0.6315, 0.376], ["Si", 0.0014, 0.2513, 0.3377], ["Si", 0.252, 0.0013, 0.3388], ["Si", 0.0096, 0.759, 0.3368], ["Si", 0.2538, 0.5024, 0.3358], ["Si", 0.5054, 0.2551, 0.338], ["Si", 0.7488, 0.9985, 0.3373], ["Si", 0.5021, 0.7513, 0.3386], ["Si", 0.7517, 0.5013, 0.3381], ["Si", 0.125, 0.125, 0.2945], ["Si", 0.375, 0.375, 0.2945], ["Si", 0.125, 0.625, 0.2945], ["Si", 0.375, 0.875, 0.2945], ["Si", 0.625, 0.125, 0.2945], ["Si", 0.875, 0.375, 0.2945], ["Si", 0.625, 0.625, 0.2945], ["Si", 0.875, 0.875, 0.2945], ["Si", 0.0, 0.0, 0.2524], ["Si", 0.25, 0.25, 0.2524], ["Si", 0.0, 0.5, 0.2524], ["Si", 0.25, 0.75, 0.2524], ["Si", 0.5, 0.0, 0.2524], ["Si", 0.75, 0.25, 0.2524], ["Si", 0.5, 0.5, 0.2524], ["Si", 0.75, 0.75, 0.2524], ["Si", 0.125, 0.375, 0.2103], ["Si", 0.375, 0.125, 0.2103], ["Si", 0.125, 0.875, 0.2103], ["Si", 0.375, 0.625, 0.2103], ["Si", 0.625, 0.375, 0.2103], ["Si", 0.875, 0.125, 0.2103], ["Si", 0.625, 0.875, 0.2103], ["Si", 0.875, 0.625, 0.2103], ["Si", 0.0, 0.25, 0.1683], ["Si", 0.25, 0.0, 0.1683], ["Si", 0.0, 0.75, 0.1683], ["Si", 0.25, 0.5, 0.1683], ["Si", 0.5, 0.25, 0.1683], ["Si", 0.75, 0.0, 0.1683], ["Si", 0.5, 0.75, 0.1683], ["Si", 0.75, 0.5, 0.1683], ["Si", 0.125, 0.125, 0.1262], ["Si", 0.375, 0.375, 0.1262], ["Si", 0.125, 0.625, 0.1262], ["Si", 0.375, 0.875, 0.1262], ["Si", 0.625, 0.125, 0.1262], ["Si", 0.875, 0.375, 0.1262], ["Si", 0.625, 0.625, 0.1262], ["Si", 0.875, 0.875, 0.1262], ["Si", 0.9997, 0.0003, 0.0845], ["Si", 0.2487, 0.2504, 0.0832], ["Si", 0.9996, 0.5003, 0.0829], ["Si", 0.2484, 0.7527, 0.0832], ["Si", 0.4995, 0.0005, 0.0828], ["Si", 0.7526, 0.2484, 0.0833], ["Si", 0.5, 0.5018, 0.0853], ["Si", 0.7507, 0.7508, 0.0844], ["Si", 0.1249, 0.3767, 0.0397], ["Si", 0.3701, 0.1217, 0.0402], ["Si", 0.1192, 0.8753, 0.0411], ["Si", 0.3818, 0.6319, 0.0429], ["Si", 0.6264, 0.3779, 0.0438], ["Si", 0.8794, 0.1243, 0.0407], ["Si", 0.6312, 0.8788, 0.0415], ["Si", 0.8759, 0.629, 0.0414], ["Si", 0.0201, 0.2283, 0.9973], ["Si", 0.2219, 0.0136, 0.9977], ["Si", 0.9799, 0.7698, 0.9971], ["Si", 0.2764, 0.4899, 0.0025], ["Si", 0.4819, 0.2732, 0.0039], ["Si", 0.7747, 0.982, 0.9983], ["Si", 0.526, 0.7366, 0.0003], ["Si", 0.7312, 0.5204, 0.0015], ["Zn", 0.1177, 0.2278, 0.5916], ["O", 0.9672, 0.2769, 0.9532], ["O", 0.3982, 0.0194, 0.6802], ["Zn", 0.8623, 0.4094, 0.6777], ["O", 0.4719, 0.9785, 0.4704], ["O", 0.8825, 0.8722, 0.4342], ["O", 0.8482, 0.8555, 0.7966], ["La", 0.3512, 0.7903, 0.6736], ["O", 0.5777, 0.0924, 0.8708], ["Zn", 0.6559, 0.3621, 0.7659], ["O", 0.4495, 0.5944, 0.8915], ["Zn", 0.8967, 0.2748, 0.7524], ["La", 0.5547, 0.7752, 0.4967], ["O", 0.7282, 0.8355, 0.8881], ["O", 0.6453, 0.9161, 0.5577], ["O", 0.7958, 0.2546, 0.4661], ["La", 0.2794, 0.7878, 0.7875], ["O", 0.7058, 0.6881, 0.5535], ["O", 0.2707, 0.9507, 0.956], ["Zn", 0.6856, 0.8167, 0.6798], ["O", 0.959, 0.4737, 0.4575], ["La", 0.9724, 0.9096, 0.7405], ["Zn", 0.6837, 0.5221, 0.5748], ["O", 0.416, 0.1156, 0.5816], ["O", 0.8466, 0.1421, 0.8764], ["O", 0.5677, 0.5123, 0.7531], ["Zn", 0.516, 0.9337, 0.7523], ["O", 0.96, 0.586, 0.7923], ["La", 0.6744, 0.7223, 0.7741], ["Zn", 0.0534, 0.9739, 0.5227], ["O", 0.2149, 0.6257, 0.5578], ["O", 0.3824, 0.4002, 0.8231], ["Zn", 0.3701, 0.608, 0.5913], ["O", 0.12, 0.3858, 0.6167], ["O", 0.1741, 0.8166, 0.6266], ["O", 0.5072, 0.4908, 0.5768], ["La", 0.0996, 0.1486, 0.8935], ["Zn", 0.8329, 0.9757, 0.9059], ["La", 0.7257, 0.2573, 0.9183], ["Zn", 0.7099, 0.3002, 0.5138], ["La", 0.3729, 0.3881, 0.9101], ["O", 0.874, 0.8735, 0.985], ["O", 0.1521, 0.3948, 0.8906], ["O", 0.0968, 0.1499, 0.5414], ["Zn", 0.3374, 0.0903, 0.6315], ["La", 0.1882, 0.458, 0.6852], ["O", 0.3689, 0.0047, 0.7766], ["La", 0.4034, 0.1651, 0.8239], ["Zn", 0.0933, 0.0909, 0.7925], ["O", 0.4069, 0.8852, 0.8762], ["La", 0.0159, 0.4969, 0.9339], ["O", 0.225, 0.9305, 0.5287], ["O", 0.963, 0.0219, 0.6727], ["O", 0.7396, 0.7074, 0.4643], ["O", 0.512, 0.5396, 0.4724], ["Zn", 0.2764, 0.7664, 0.525], ["Zn", 0.0858, 0.7368, 0.5824], ["Zn", 0.4577, 0.3057, 0.5853], ["La", 0.9746, 0.7864, 0.8489], ["O", 0.1365, 0.1049, 0.7348], ["O", 0.7815, 0.4726, 0.9571], ["O", 0.5331, 0.2314, 0.9591], ["O", 0.7271, 0.3306, 0.7075], ["Zn", 0.0949, 0.9564, 0.6408], ["O", 0.3298, 0.345, 0.5415], ["Zn", 0.9324, 0.6045, 0.7367], ["O", 0.3301, 0.1768, 0.8983], ["La", 0.5763, 0.1611, 0.6982], ["O", 0.7928, 0.4246, 0.621], ["O", 0.3809, 0.374, 0.4364], ["Zn", 0.8079, 0.8374, 0.5692], ["Zn", 0.5827, 0.7732, 0.5921], ["O", 0.1987, 0.8415, 0.722], ["La", 0.7449, 0.079, 0.8129], ["O", 0.2403, 0.5641, 0.7627], ["O", 0.671, 0.5922, 0.8325], ["Zn", 0.9575, 0.4487, 0.5937], ["Zn", 0.8327, 0.4986, 0.8271], ["La", 0.3007, 0.7392, 0.9117], ["O", 0.18, 0.6748, 0.8505], ["O", 0.6043, 0.9032, 0.8037], ["O", 0.775, 0.4506, 0.5303], ["O", 0.8121, 0.8332, 0.6318], ["O", 0.1013, 0.9056, 0.8011], ["O", 0.035, 0.7058, 0.9566], ["Zn", 0.0612, 0.1716, 0.6874], ["Zn", 0.5779, 0.8956, 0.8612], ["O", 0.688, 0.1097, 0.6316], ["Zn", 0.4433, 0.4625, 0.5189], ["O", 0.0258, 0.4198, 0.5377], ["O", 0.4375, 0.7428, 0.5561], ["O", 0.8966, 0.5614, 0.8796], ["O", 0.6199, 0.2382, 0.5575], ["La", 0.6708, 0.6269, 0.9051], ["O", 0.9684, 0.8346, 0.545], ["O", 0.0151, 0.0445, 0.4678], ["O", 0.3388, 0.5798, 0.6503], ["O", 0.5634, 0.725, 0.6491], ["O", 0.0067, 0.9504, 0.8936], ["O", 0.5821, 0.1971, 0.7748], ["O", 0.2159, 0.2207, 0.4615], ["O", 0.975, 0.562, 0.6823], ["O", 0.7272, 0.041, 0.9549], ["O", 0.1263, 0.1262, 0.983], ["La", 0.3198, 0.104, 0.5147], ["O", 0.4827, 0.7937, 0.957], ["O", 0.6262, 0.6253, 0.9871], ["O", 0.5962, 0.3929, 0.8883], ["O", 0.46, 0.7654, 0.7394], ["O", 0.8083, 0.3465, 0.7986], ["O", 0.1705, 0.1993, 0.8287], ["O", 0.375, 0.3838, 0.7093], ["O", 0.3772, 0.3786, 0.9904], ["La", 0.5326, 0.4927, 0.6767], ["Zn", 0.5939, 0.0682, 0.5776], ["Zn", 0.5273, 0.49, 0.8406], ["La", 0.8949, 0.6095, 0.5136], ["La", 0.1492, 0.4774, 0.8218], ["Zn", 0.2775, 0.0172, 0.725], ["O", 0.5278, 0.3055, 0.6416], ["O", 0.8145, 0.7305, 0.7155], ["La", 0.0136, 0.2727, 0.4854], ["Zn", 0.1897, 0.4489, 0.5566], ["O", 0.2428, 0.54, 0.9567], ["Zn", 0.3936, 0.4699, 0.763], ["Zn", 0.8142, 0.0061, 0.6449], ["O", 0.9472, 0.6262, 0.5924], ["O", 0.6234, 0.1281, 0.4341], ["O", 0.6559, 0.9618, 0.7141], ["O", 0.9142, 0.1064, 0.7704], ["O", 0.0009, 0.3257, 0.7067], ["La", 0.4644, 0.0305, 0.9299], ["O", 0.3244, 0.7474, 0.467], ["Zn", 0.6941, 0.2805, 0.6138], ["O", 0.1279, 0.6303, 0.4369], ["O", 0.1659, 0.1252, 0.6383], ["Zn", 0.902, 0.6858, 0.6471]]}, "structure_after_r2scan": {"lattice_angstrom": [[10.88, 0.0, 0.0], [0.0, 10.88, 0.0], [0.0, 0.0, 32.326]], "sites_fractional": [["Si", 0.9762, 0.9827, 0.4229], ["Si", 0.2693, 0.2742, 0.4185], ["Si", 0.0221, 0.5314, 0.4177], ["Si", 0.2408, 0.7246, 0.4232], ["Si", 0.5133, 0.0233, 0.4235], ["Si", 0.7285, 0.2239, 0.4214], ["Si", 0.4742, 0.4832, 0.4247], ["Si", 0.7755, 0.7686, 0.4199], ["Si", 0.1255, 0.3805, 0.378], ["Si", 0.3759, 0.1277, 0.379], ["Si", 0.1315, 0.8785, 0.3841], ["Si", 0.3756, 0.6218, 0.3788], ["Si", 0.6269, 0.3799, 0.3836], ["Si", 0.8736, 0.1229, 0.379], ["Si", 0.622, 0.8759, 0.3819], ["Si", 0.8787, 0.6317, 0.3762], ["Si", 0.9995, 0.2504, 0.3373], ["Si", 0.25, 0.0004, 0.338], ["Si", 0.0074, 0.7578, 0.3369], ["Si", 0.2515, 0.5009, 0.3354], ["Si", 0.5038, 0.2543, 0.3378], ["Si", 0.7472, 0.9982, 0.337], ["Si", 0.5009, 0.7503, 0.3378], ["Si", 0.7501, 0.5003, 0.3378], ["Si", 0.125, 0.125, 0.2945], ["Si", 0.375, 0.375, 0.2945], ["Si", 0.125, 0.625, 0.2945], ["Si", 0.375, 0.875, 0.2945], ["Si", 0.625, 0.125, 0.2945], ["Si", 0.875, 0.375, 0.2945], ["Si", 0.625, 0.625, 0.2945], ["Si", 0.875, 0.875, 0.2945], ["Si", 0.0, 0.0, 0.2524], ["Si", 0.25, 0.25, 0.2524], ["Si", 0.0, 0.5, 0.2524], ["Si", 0.25, 0.75, 0.2524], ["Si", 0.5, 0.0, 0.2524], ["Si", 0.75, 0.25, 0.2524], ["Si", 0.5, 0.5, 0.2524], ["Si", 0.75, 0.75, 0.2524], ["Si", 0.125, 0.375, 0.2103], ["Si", 0.375, 0.125, 0.2103], ["Si", 0.125, 0.875, 0.2103], ["Si", 0.375, 0.625, 0.2103], ["Si", 0.625, 0.375, 0.2103], ["Si", 0.875, 0.125, 0.2103], ["Si", 0.625, 0.875, 0.2103], ["Si", 0.875, 0.625, 0.2103], ["Si", 0.0, 0.25, 0.1683], ["Si", 0.25, 0.0, 0.1683], ["Si", 0.0, 0.75, 0.1683], ["Si", 0.25, 0.5, 0.1683], ["Si", 0.5, 0.25, 0.1683], ["Si", 0.75, 0.0, 0.1683], ["Si", 0.5, 0.75, 0.1683], ["Si", 0.75, 0.5, 0.1683], ["Si", 0.125, 0.125, 0.1262], ["Si", 0.375, 0.375, 0.1262], ["Si", 0.125, 0.625, 0.1262], ["Si", 0.375, 0.875, 0.1262], ["Si", 0.625, 0.125, 0.1262], ["Si", 0.875, 0.375, 0.1262], ["Si", 0.625, 0.625, 0.1262], ["Si", 0.875, 0.875, 0.1262], ["Si", 0.9978, 0.0014, 0.0843], ["Si", 0.2469, 0.2511, 0.0837], ["Si", 0.9974, 0.502, 0.0829], ["Si", 0.2462, 0.7544, 0.0832], ["Si", 0.4972, 0.0021, 0.0831], ["Si", 0.7503, 0.2503, 0.0831], ["Si", 0.4994, 0.5027, 0.0846], ["Si", 0.7495, 0.752, 0.0841], ["Si", 0.1216, 0.3768, 0.0404], ["Si", 0.3654, 0.1211, 0.0405], ["Si", 0.1164, 0.8766, 0.0405], ["Si", 0.3777, 0.6335, 0.0427], ["Si", 0.6247, 0.3774, 0.0417], ["Si", 0.8747, 0.1244, 0.0407], ["Si", 0.6265, 0.88, 0.0418], ["Si", 0.8759, 0.6315, 0.0404], ["Si", 0.0163, 0.2295, 0.9982], ["Si", 0.2175, 0.0155, 0.9969], ["Si", 0.9767, 0.776, 0.9952], ["Si", 0.2706, 0.4913, 0.0031], ["Si", 0.473, 0.272, 0.0037], ["Si", 0.7677, 0.9826, 0.9981], ["Si", 0.5205, 0.7401, 0.0001], ["Si", 0.7281, 0.5266, 0.0009], ["Zn", 0.0907, 0.2323, 0.5913], ["O", 0.959, 0.2821, 0.955], ["O", 0.3638, 0.0258, 0.6785], ["Zn", 0.827, 0.4283, 0.6819], ["O", 0.4626, 0.9794, 0.4685], ["O", 0.8791, 0.8711, 0.433], ["O", 0.872, 0.7637, 0.7841], ["La", 0.3199, 0.7966, 0.6749], ["O", 0.5458, 0.0896, 0.8632], ["Zn", 0.6237, 0.3693, 0.7615], ["O", 0.4326, 0.5914, 0.8924], ["Zn", 0.8963, 0.3084, 0.7608], ["La", 0.5417, 0.7767, 0.4958], ["O", 0.7151, 0.8441, 0.8837], ["O", 0.6236, 0.9245, 0.559], ["O", 0.7858, 0.2588, 0.4667], ["La", 0.2611, 0.7952, 0.7911], ["O", 0.686, 0.6956, 0.5538], ["O", 0.2665, 0.9507, 0.9552], ["Zn", 0.6456, 0.8039, 0.6787], ["O", 0.9571, 0.4789, 0.4588], ["La", 0.963, 0.9219, 0.7434], ["Zn", 0.6584, 0.5297, 0.5748], ["O", 0.3889, 0.119, 0.582], ["O", 0.8158, 0.1631, 0.8796], ["O", 0.5339, 0.5207, 0.7561], ["Zn", 0.5098, 0.9426, 0.7515], ["O", 0.9492, 0.4944, 0.7827], ["La", 0.643, 0.7092, 0.7732], ["Zn", 0.0329, 0.9744, 0.5227], ["O", 0.1902, 0.631, 0.5576], ["O", 0.368, 0.4009, 0.8251], ["Zn", 0.3482, 0.6155, 0.592], ["O", 0.099, 0.3894, 0.6172], ["O", 0.1543, 0.8347, 0.6256], ["O", 0.4826, 0.4978, 0.5758], ["La", 0.0849, 0.1604, 0.8948], ["Zn", 0.8103, 0.9902, 0.9046], ["La", 0.7173, 0.2744, 0.9274], ["Zn", 0.6924, 0.3034, 0.5139], ["La", 0.3618, 0.3844, 0.911], ["O", 0.8675, 0.8763, 0.9834], ["O", 0.1401, 0.3938, 0.8943], ["O", 0.0803, 0.1499, 0.5414], ["Zn", 0.2954, 0.0888, 0.629], ["La", 0.1539, 0.4622, 0.6855], ["O", 0.3569, 0.0063, 0.7755], ["La", 0.3724, 0.1737, 0.821], ["Zn", 0.0672, 0.1121, 0.7937], ["O", 0.4019, 0.8666, 0.8712], ["La", 0.006, 0.5056, 0.9342], ["O", 0.2046, 0.9269, 0.5236], ["O", 0.9285, 0.0205, 0.6759], ["O", 0.7301, 0.7104, 0.4635], ["O", 0.502, 0.5391, 0.4713], ["Zn", 0.2577, 0.7627, 0.5225], ["Zn", 0.0647, 0.7409, 0.5849], ["Zn", 0.4292, 0.3112, 0.5837], ["La", 0.9611, 0.7929, 0.8526], ["O", 0.1155, 0.1172, 0.7356], ["O", 0.7764, 0.4862, 0.9549], ["O", 0.5146, 0.2261, 0.9579], ["O", 0.6736, 0.3575, 0.7023], ["Zn", 0.0517, 0.9582, 0.6409], ["O", 0.3061, 0.3541, 0.5397], ["Zn", 0.903, 0.6232, 0.7438], ["O", 0.3105, 0.172, 0.8958], ["La", 0.5346, 0.1721, 0.6943], ["O", 0.7689, 0.435, 0.6218], ["O", 0.3748, 0.3724, 0.4349], ["Zn", 0.7865, 0.8438, 0.5726], ["Zn", 0.5566, 0.7837, 0.5904], ["O", 0.1703, 0.85, 0.7251], ["La", 0.7141, 0.1303, 0.8148], ["O", 0.2232, 0.5831, 0.7698], ["O", 0.659, 0.59, 0.8348], ["Zn", 0.9343, 0.4523, 0.5965], ["Zn", 0.8177, 0.4936, 0.8276], ["La", 0.2853, 0.7388, 0.9133], ["O", 0.1592, 0.6909, 0.8536], ["O", 0.6285, 0.9179, 0.7966], ["O", 0.7475, 0.4585, 0.5295], ["O", 0.7829, 0.8346, 0.6347], ["O", 0.0787, 0.9252, 0.805], ["O", 0.0326, 0.7189, 0.9531], ["Zn", 0.0239, 0.1727, 0.6886], ["Zn", 0.5659, 0.9045, 0.8515], ["O", 0.6622, 0.123, 0.6322], ["Zn", 0.4247, 0.468, 0.5178], ["O", 0.9996, 0.4179, 0.5403], ["O", 0.417, 0.7425, 0.5531], ["O", 0.9113, 0.5625, 0.8735], ["O", 0.5965, 0.2456, 0.5573], ["La", 0.6375, 0.6474, 0.9055], ["O", 0.9467, 0.8407, 0.5476], ["O", 0.0049, 0.0475, 0.4669], ["O", 0.3025, 0.5876, 0.6503], ["O", 0.52, 0.7284, 0.6452], ["O", 0.9832, 0.9686, 0.8923], ["O", 0.5441, 0.2069, 0.7705], ["O", 0.2066, 0.221, 0.4602], ["O", 0.956, 0.5764, 0.688], ["O", 0.7123, 0.0424, 0.9556], ["O", 0.1214, 0.1278, 0.9817], ["La", 0.303, 0.098, 0.5139], ["O", 0.4825, 0.7916, 0.9549], ["O", 0.622, 0.6301, 0.9874], ["O", 0.5835, 0.3897, 0.8904], ["O", 0.442, 0.7756, 0.7403], ["O", 0.7602, 0.3443, 0.7998], ["O", 0.1439, 0.2254, 0.828], ["O", 0.3425, 0.3925, 0.7113], ["O", 0.372, 0.3812, 0.9905], ["La", 0.5035, 0.5026, 0.6777], ["Zn", 0.5717, 0.0768, 0.5795], ["Zn", 0.5188, 0.4819, 0.8416], ["La", 0.8759, 0.6108, 0.5158], ["La", 0.1289, 0.4781, 0.8252], ["Zn", 0.254, 0.0233, 0.7264], ["O", 0.4941, 0.3177, 0.64], ["O", 0.7436, 0.683, 0.7095], ["La", 0.0039, 0.2751, 0.4861], ["Zn", 0.1655, 0.4539, 0.5579], ["O", 0.233, 0.5425, 0.9577], ["Zn", 0.3635, 0.4749, 0.7653], ["Zn", 0.7638, 0.0043, 0.6569], ["O", 0.9269, 0.6305, 0.5954], ["O", 0.6189, 0.1272, 0.4333], ["O", 0.6314, 0.9687, 0.705], ["O", 0.8938, 0.1211, 0.7742], ["O", 0.9627, 0.3282, 0.7053], ["La", 0.4554, 0.028, 0.925], ["O", 0.3185, 0.7484, 0.4651], ["Zn", 0.6666, 0.2933, 0.6149], ["O", 0.1255, 0.631, 0.4347], ["O", 0.1256, 0.1266, 0.6381], ["Zn", 0.8678, 0.6833, 0.6503]]}, "definitions": "The barrier for holes is the channel's valence edge less the insulator's, and that for electrons is the insulator's conduction edge less the channel's. By our own rule, the glass's valence edge passes over one filled level for every 20 anions, which in oxides usually puts it 0.2 to 0.7 eV under the highest, and with nitrogen can put it further. Its conduction edge passes over up to as many empty levels that are spread over fewer than ten atoms.", "run_times": ["r²SCAN and HSE06 on the channel's crystal in our DFT code (8 atoms): 26 s on 16 vCPUs (Intel Xeon).", "melt, quench and vibrations of the glass with PET-MAD, 6 runs (110 atoms): 970 to 1,112 s each on 4 vCPUs (Intel Xeon).", "r²SCAN relaxation of the glass in our DFT code, 6 runs (110 atoms): 171 to 630 s each on 16 vCPUs (AMD EPYC, Intel Xeon).", "levels of the glass in our DFT code, once with HSE06 and twice with dielectric-dependent PBE0, 6 runs (110 atoms): 381 to 832 s each on 16 vCPUs (AMD EPYC).", "melt and quench of the insulator on the channel with PET-MAD, 10 runs (225 atoms): 616 to 3,151 s each on 16 vCPUs (AMD EPYC, Intel Xeon).", "r²SCAN relaxation of the stack in our DFT code, 10 runs (225 atoms): 190 to 814 s each on 16 vCPUs (AMD EPYC, Intel Xeon)."]}